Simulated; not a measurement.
{"material": "amorphous SiO₂/largely crystalline HfO₂ with an oxide layer of 75% Pm and 25% Lu", "family": "dipole layers between amorphous silica and largely crystalline hafnia", "design": {"dopant": "Pm", "codopant": "Lu", "share": 25}, "added_cations_1e14_per_cm2": {"Lu": 1.81, "Pm": 5.44}, "method": "Learned potentials made this structure. NEP89 quenched the two films, and PET-MAD relaxed them, and then, with every mass set to 25 u, melted the middle of the stack at 5000 K, held it at 3200 K for 4.5 ps, cooled it to 1400 K in 9 ps and then to 100 K, and relaxed it. r²SCAN in our DFT code at 500 eV (PAW, Γ point, dipole correction) then relaxed it for up to 12 steps, towards 0.12 eV/Å. Atoms tagged 0 stayed where the potentials put them, and those tagged 2 moved as one body. The undoped stacks' and crystalline oxides' values were calculated beforehand in our DFT code, with the same PAW files. A threshold shift is the vacuum step of a blank, which is the same stack with a layer of HfO₂, less this stack's. The learned potential is poor for open 4f shells, so it melted La in place of Pm, and only the DFT relaxation tells the two apart. There Pm is trivalent, with its 4f electrons held in the core, so their levels are left out of the gap.", "check_against_measurements": "This method missed its check: for six elements, differences between mean shifts were 0.32 V off, where 0.25 was allowed and predicting no change gives 0.44. That supports a large change's direction, and not its size. The other quantities are unchecked. No measured shift was compared for Lu. No measured shift was compared for Pm.", "limits": "There is no silicon channel, gate metal or fixed charge, and the layer was put at the interface by hand. The potentials have no explicit long-range electrostatics. PET-MAD's energies favour large dipoles more than r²SCAN's do, so it probably exaggerates differences between layers. The slab's free faces can set its gap. The melt's height is fixed by an assumed volume for each oxide, which the added thickness mostly repeats.", "note": "This is one small glass. Its step scatters from glass to glass by 0.6 to 1.2 V, depending on the layer, so only the mean of many is a prediction. A state's shares are as our DFT code divides it among the atoms, and another division would give other shares.", "caution": "Some of these results are doubtful; see the notes after them.", "zero_of_the_shifts": "The blank only adds HfO₂ to HfO₂, which should shift nothing, yet its vacuum step lies 0.26 ± 0.05 V from that of the stack with no layer, for an unknown cause. So the zero of these shifts is unsure by about that much, and those from the blank were mostly more negative than the measured ones.", "threshold_shift_of_all_cells_V": {"mean": -0.465, "standard_error": 0.071, "cells": 128, "mean_from_the_stack_with_no_layer": -0.201}, "r2SCAN": {"vacuum_step_hafnia_less_silica_eV": 0.232, "slab_gap_eV": 3.891, "highest_filled_state_shares": {"Si": 0.0, "O": 0.96, "Hf": 0.04, "Lu": 0.0, "Pm": 0.0}, "lowest_empty_state_shares": {"Si": 0.16, "O": 0.68, "Hf": 0.01, "Lu": 0.06, "Pm": 0.1}, "threshold_shift_V": -1.65, "largest_force_left_eV_per_angstrom": 0.078, "dopants": {"Lu": {"effective_coordination_number": 5.34, "oxygen_bond_angstrom": 2.223, "share_of_its_oxygens_on_Si": 0.82, "share_of_its_oxygens_on_Hf": 0.18}, "Pm": {"effective_coordination_number": 5.49, "oxygen_bond_angstrom": 2.35, "share_of_its_oxygens_on_Si": 0.55, "share_of_its_oxygens_on_Hf": 0.52}}, "Si_O_Si_bridges": 39, "oxygens_on_one_Si": 18, "O_O_bonds": 0}, "structure_from_the_learned_potentials": {"cell_angstrom": [10.5, 10.5, 29.0], "elements": "Si O O Si Si Si Si O O Si Si O Si O O O O O O Si O O Si O O O O Si O Si O Si O O O O O O Si O O O Si O Si O Si Si O Si O Si Si O O Si O O O O O O O Si O Si O O O O O O O O O Hf Hf Hf O O O Hf O Hf O Hf O Hf Hf Hf O O O Hf O O Hf Hf O O Hf Hf O O O Hf O O Hf O O Hf O O O O O Hf Hf O O Hf O O Hf O O Hf Hf O O O O O O O O O O O Hf O O O O Lu O Pm O O Pm O O O Pm O O O Pm O Pm Lu Pm O", "tags": "00011000001101010111011001100101111101110100111110001101111001001010101012121222221222212211211211212121112211121121212211221222211121121121112211111111111111111111", "positions_angstrom": [[0.76, 0.581, 5.728], [4.452, 4.374, 7.893], [8.65, 3.185, 6.617], [0.821, 5.985, 15.021], [9.169, 3.441, 10.063], [4.683, 7.5, 6.427], [5.706, 1.906, 5.82], [0.191, 9.733, 6.434], [2.17, 0.05, 5.075], [8.631, 1.666, 6.027], [7.91, 7.537, 10.646], [5.484, 4.821, 10.442], [9.533, 9.768, 7.577], [8.021, 5.921, 14.701], [4.379, 6.017, 5.814], [9.45, 1.842, 9.79], [1.183, 1.844, 6.653], [10.323, 9.828, 9.002], [7.689, 3.696, 10.55], [8.315, 0.732, 15.876], [5.341, 3.475, 5.555], [5.64, 10.141, 9.165], [6.349, 3.818, 11.452], [3.704, 10.429, 7.33], [3.813, 7.754, 7.783], [4.747, 10.239, 11.705], [9.514, 7.999, 10.607], [9.352, 4.511, 7.22], [2.787, 3.875, 5.917], [2.524, 1.138, 14.522], [4.206, 8.718, 5.436], [7.084, 6.046, 13.362], [1.188, 9.284, 11.374], [6.844, 8.734, 10.922], [7.506, 0.501, 17.28], [7.533, 1.784, 14.885], [7.197, 1.58, 5.277], [5.735, 6.829, 13.724], [4.185, 4.706, 9.502], [10.324, 3.471, 11.271], [8.646, 0.603, 7.27], [3.285, 3.662, 10.476], [1.56, 3.396, 6.864], [2.054, 3.38, 8.409], [3.161, 7.538, 9.232], [0.485, 4.882, 13.871], [0.407, 8.745, 10.063], [2.564, 2.48, 9.637], [4.147, 8.272, 10.276], [7.62, 7.162, 7.576], [9.89, 1.242, 5.034], [4.726, 0.668, 8.36], [5.373, 9.34, 10.573], [1.543, 1.589, 10.542], [8.622, 8.436, 7.573], [10.465, 1.807, 11.094], [7.434, 6.886, 9.201], [3.73, 1.417, 9.375], [2.264, 5.082, 20.06], [9.582, 4.357, 8.816], [0.354, 4.46, 6.585], [1.653, 10.289, 14.141], [4.675, 0.869, 5.1], [4.265, 4.461, 6.269], [10.079, 0.843, 12.256], [3.661, 10.243, 5.705], [1.576, 7.902, 9.275], [8.454, 5.859, 6.991], [3.215, 5.976, 9.609], [5.608, 1.663, 7.437], [5.617, 2.502, 11.93], [6.298, 7.531, 6.689], [2.038, 6.91, 18.256], [6.55, 1.591, 23.963], [6.276, 8.354, 16.507], [5.111, 1.59, 22.438], [6.058, 1.618, 18.289], [10.367, 5.085, 22.433], [6.224, 10.338, 22.151], [8.994, 5.084, 23.902], [3.698, 6.845, 21.958], [10.362, 1.589, 22.435], [10.102, 5.173, 20.218], [5.109, 8.591, 22.443], [3.696, 10.343, 21.955], [7.697, 10.338, 23.536], [8.956, 3.329, 21.95], [3.411, 6.838, 19.885], [7.7, 6.837, 23.536], [7.7, 3.334, 23.534], [2.316, 8.578, 20.27], [2.315, 3.748, 17.899], [3.738, 8.595, 23.915], [0.849, 5.194, 18.484], [4.863, 1.572, 20.274], [8.95, 6.839, 21.951], [3.518, 10.365, 19.814], [8.87, 10.424, 19.825], [1.298, 8.59, 23.963], [7.565, 5.02, 20.065], [2.447, 6.839, 23.54], [8.709, 3.315, 19.76], [6.233, 3.338, 22.142], [10.055, 1.609, 20.253], [4.14, 3.627, 14.456], [3.37, 3.33, 19.888], [0.983, 3.337, 22.143], [6.555, 5.085, 23.963], [3.917, 3.451, 16.471], [7.352, 6.675, 18.211], [4.007, 0.592, 14.129], [2.449, 3.337, 23.537], [7.577, 1.538, 19.728], [9.984, 7.006, 18.302], [0.976, 6.839, 22.15], [4.84, 8.553, 20.292], [0.974, 10.34, 22.149], [8.681, 6.805, 19.847], [2.445, 10.34, 23.539], [8.99, 8.589, 23.906], [5.228, 5.043, 16.588], [5.998, 8.516, 18.489], [3.74, 1.59, 23.912], [3.705, 3.336, 21.954], [6.042, 5.096, 18.58], [6.225, 6.84, 22.152], [1.303, 5.087, 23.963], [10.361, 8.59, 22.435], [5.116, 5.087, 22.439], [7.346, 3.493, 17.987], [9.682, 1.61, 16.16], [10.081, 8.58, 20.373], [8.946, 10.34, 21.949], [4.836, 5.151, 20.275], [10.036, 10.019, 18.239], [6.55, 8.588, 23.966], [2.37, 1.618, 19.775], [5.039, 10.319, 18.383], [1.297, 1.593, 23.964], [7.634, 8.758, 19.642], [0.942, 8.576, 18.802], [4.746, 6.901, 18.325], [3.743, 5.088, 23.908], [8.99, 1.584, 23.908], [2.355, 1.944, 15.894], [5.566, 2.03, 14.042], [0.117, 7.455, 14.839], [8.816, 3.775, 16.004], [4.796, 3.33, 18.459], [7.867, 6.65, 12.007], [8.544, 7.654, 16.279], [2.197, 2.05, 13.156], [5.228, 2.003, 16.388], [0.218, 5.32, 16.407], [0.93, 1.503, 17.837], [8.697, 9.8, 15.181], [2.241, 10.01, 18.183], [10.0, 3.558, 18.205], [10.203, 9.364, 13.414], [2.466, 6.032, 14.972], [2.499, 4.319, 13.033], [2.766, 0.15, 12.088], [4.555, 7.042, 15.646], [6.75, 4.518, 12.878]]}, "structure_after_r2SCAN": {"cell_angstrom": [10.5, 10.5, 29.0], "elements": "Si O O Si Si Si Si O O Si Si O Si O O O O O O Si O O Si O O O O Si O Si O Si O O O O O O Si O O O Si O Si O Si Si O Si O Si Si O O Si O O O O O O O Si O Si O O O O O O O O O Hf Hf Hf O O O Hf O Hf O Hf O Hf Hf Hf O O O Hf O O Hf Hf O O Hf Hf O O O Hf O O Hf O O Hf O O O O O Hf Hf O O Hf O O Hf O O Hf Hf O O O O O O O O O O O Hf O O O O Lu O Pm O O Pm O O O Pm O O O Pm O Pm Lu Pm O", "tags": "00011000001101010111011001100101111101110100111110001101111001001010101012121222221222212211211211212121112211121121212211221222211121121121112211111111111111111111", "positions_angstrom": [[0.76, 0.581, 5.728], [4.452, 4.374, 7.893], [8.65, 3.185, 6.617], [0.525, 6.261, 14.624], [9.238, 3.524, 10.113], [4.683, 7.5, 6.427], [5.706, 1.906, 5.82], [0.191, 9.733, 6.434], [2.17, 0.05, 5.075], [8.631, 1.666, 6.027], [7.893, 7.531, 10.61], [5.532, 4.84, 10.312], [9.533, 9.768, 7.577], [7.729, 6.072, 14.592], [4.379, 6.017, 5.814], [9.454, 1.934, 9.822], [1.183, 1.844, 6.653], [10.307, 9.833, 9.005], [7.837, 3.899, 10.709], [8.189, 1.067, 15.688], [5.341, 3.475, 5.555], [5.63, 10.135, 9.156], [6.364, 3.87, 11.363], [3.704, 10.429, 7.33], [3.813, 7.754, 7.783], [4.755, 10.226, 11.713], [9.502, 7.938, 10.55], [9.352, 4.511, 7.22], [2.787, 3.875, 5.917], [2.34, 1.433, 14.334], [4.206, 8.718, 5.436], [6.835, 6.138, 13.232], [1.08, 9.366, 11.411], [6.881, 8.772, 10.879], [7.37, 0.87, 17.116], [7.371, 2.092, 14.706], [7.197, 1.58, 5.277], [5.522, 7.016, 13.426], [4.173, 4.72, 9.488], [10.522, 3.556, 11.19], [8.646, 0.603, 7.27], [3.269, 3.681, 10.474], [1.56, 3.396, 6.864], [2.054, 3.38, 8.409], [3.168, 7.553, 9.244], [0.112, 5.044, 13.622], [0.373, 8.757, 10.094], [2.574, 2.483, 9.629], [4.173, 8.264, 10.274], [7.62, 7.162, 7.576], [9.89, 1.242, 5.034], [4.726, 0.668, 8.36], [5.392, 9.343, 10.579], [1.54, 1.531, 10.444], [8.622, 8.436, 7.573], [10.524, 1.87, 11.082], [7.397, 6.883, 9.173], [3.759, 1.446, 9.373], [2.003, 5.6, 19.635], [9.582, 4.357, 8.816], [0.354, 4.46, 6.585], [1.61, 10.471, 14.117], [4.675, 0.869, 5.1], [4.265, 4.461, 6.269], [9.932, 1.029, 12.237], [3.661, 10.243, 5.705], [1.593, 7.945, 9.332], [8.454, 5.859, 6.991], [3.196, 5.984, 9.609], [5.608, 1.663, 7.437], [5.706, 2.478, 11.673], [6.298, 7.531, 6.689], [1.754, 7.399, 17.804], [6.277, 2.112, 23.486], [5.987, 8.773, 15.99], [4.839, 2.111, 21.96], [5.797, 2.117, 17.957], [10.094, 5.606, 21.956], [5.951, 10.86, 21.674], [8.722, 5.605, 23.424], [3.425, 7.366, 21.481], [10.089, 2.11, 21.957], [9.828, 5.71, 19.749], [4.836, 9.112, 21.966], [3.423, 10.864, 21.478], [7.424, 10.859, 23.058], [8.683, 3.851, 21.473], [3.152, 7.358, 19.407], [7.427, 7.359, 23.059], [7.427, 3.856, 23.056], [2.041, 9.084, 19.808], [2.057, 4.213, 17.507], [3.466, 9.116, 23.438], [0.595, 5.677, 18.076], [4.616, 2.064, 19.801], [8.677, 7.361, 21.474], [3.252, 10.849, 19.346], [8.558, 10.946, 19.309], [1.025, 9.111, 23.485], [7.29, 5.539, 19.6], [2.174, 7.361, 23.063], [8.442, 3.831, 19.324], [5.96, 3.859, 21.665], [9.794, 2.107, 19.759], [3.8, 3.916, 14.066], [3.098, 3.852, 19.44], [0.71, 3.858, 21.665], [6.282, 5.607, 23.486], [3.637, 3.867, 16.086], [7.062, 7.181, 17.754], [3.84, 0.958, 13.894], [2.176, 3.858, 23.06], [7.29, 2.102, 19.387], [9.673, 7.542, 17.785], [0.703, 7.36, 21.672], [4.573, 9.052, 19.794], [0.701, 10.862, 21.672], [8.408, 7.344, 19.378], [2.172, 10.862, 23.062], [8.718, 9.111, 23.429], [4.9, 5.479, 16.146], [5.733, 9.031, 17.972], [3.467, 2.111, 23.435], [3.432, 3.857, 21.477], [5.787, 5.587, 18.121], [5.952, 7.362, 21.675], [1.03, 5.608, 23.486], [10.088, 9.111, 21.958], [4.843, 5.608, 21.962], [7.117, 3.976, 17.525], [9.551, 1.965, 15.861], [9.799, 9.074, 19.89], [8.673, 10.861, 21.472], [4.573, 5.687, 19.793], [9.837, 10.571, 17.823], [6.278, 9.11, 23.488], [2.128, 2.12, 19.384], [4.776, 10.826, 17.913], [1.025, 2.114, 23.487], [7.35, 9.25, 19.172], [0.671, 9.087, 18.342], [4.462, 7.415, 17.806], [3.471, 5.61, 23.43], [8.717, 2.106, 23.431], [2.123, 2.304, 15.65], [5.429, 2.391, 13.845], [-0.27, 7.671, 14.424], [8.704, 4.091, 15.67], [4.558, 3.829, 18.049], [7.743, 6.598, 11.915], [8.214, 7.945, 15.884], [1.899, 2.202, 12.925], [5.005, 2.462, 16.035], [-0.005, 5.692, 16.058], [0.682, 1.994, 17.566], [8.555, 10.109, 15.025], [1.986, 10.528, 17.741], [9.771, 4.005, 17.798], [10.166, 9.705, 13.434], [2.156, 6.38, 14.457], [2.077, 4.46, 12.746], [2.782, 0.204, 12.049], [4.28, 7.391, 15.251], [6.485, 4.568, 12.849]]}, "notes_on_the_results": {"known_limit": "Where our DFT code holds a lanthanide's 4f shell in the core, it uses pslibrary's PAW files with an added f projector. That projector was set by agreement with VASP, so a repeat in VASP isn't wholly independent. "}, "run_times": ["melt and quench of 2 cells with the learned potential PET-MAD, 64 runs (164 atoms): 3,929 to 6,379 s each on 4 vCPUs (AMD EPYC).", "r²SCAN relaxation in our DFT code, 128 runs (164 atoms): 197 to 1,053 s each on 16 vCPUs (AMD EPYC, Intel Xeon).", "HSE06 single point in our DFT code, 4 runs (164 atoms): 778 to 956 s each on 16 vCPUs (AMD EPYC, Intel Xeon)."]}